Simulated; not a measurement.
{"formula": "Tl2FeF5", "space_group": "P4/mmm", "property": "relaxed structure and formation energy", "method": {"name": "r²SCAN+U (U = 2.5 eV on Fe)", "program": "our DFT code", "known_error": "On oxides and halides with a U in our tests, it missed measured formation enthalpies by 0.03 eV per atom and volumes by 1% on average. Its competing phases and elements may have used any of our builds. Put on one zero, their energies agreed within 0.13 meV per atom in nine of ten, but about one magnetic run in fifty ended in another state."}, "notes": ["A learned potential took the relaxation's first steps, and DFT finished it. No distortion of lower symmetry was looked for, except any that an order of spins or orbitals brings, so the crystal may be unstable against one.", "The values with spin–orbit coupling rest on a further run, with no atom moved and the spins started along c. All the others leave it out. In our tests on six compounds, our DFT code and VASP differed by 0.01 eV per atom on average in the coupling's effect on the formation energy.", "The hull is built from a list of measured and predicted phases of these elements, in the same method. Most of those were relaxed by a learned potential and then loosely by DFT, which in a few left the potential's cell as it was.", "The energies of the metals with a U, and of O₂, F₂ and Cl₂, each have a shift that is fitted to measured formation enthalpies.", "In our tests on fluorides of Cr and Co, the method favoured the metal's higher valence by about 0.2 eV per metal atom, which bears on the energy above the hull.", "A label such as F1 counts that element's sites, in the structure's order.", "The formation energy is relative to hcp Tl, Fe's fitted energy and F₂'s fitted energy.", "Its gap is called direct or indirect in the zone of the magnetic cell, which is twice as large as the crystal's primitive cell and folds its bands.", "In our tests on five chlorides and bromides, the gap in r²SCAN with a U was up to 1.5 eV too narrow. We have tested no fluoride, whose gap may be several eV too narrow.", "r²SCAN+U can choose the wrong magnetic order, or give one to a crystal that really has none."], "values": {"formation_energy_eV_per_atom": -2.308, "energy_above_hull_meV_per_atom": 17, "band_gap_eV": 3.26, "gap_is_direct": true, "least_direct_gap_eV": 3.26, "density_g_per_cm3": 6.11, "volume_Å3_per_atom": 19.02, "magnetic_order": "antiferromagnetic", "kind_of_order_is_decided_in_this_method": true, "net_moment_μB_per_formula_unit": 0.0, "formation_energy_with_spin_orbit_eV_per_atom": -2.256, "band_gap_with_spin_orbit_eV": 3.22, "dimensions_of_bonding": 3, "is_polar": false, "nearest_neighbours_Å": {"Fe–F": 1.92, "Tl–F": 2.96}, "neighbours": {"Tl": "10 F (8 at 2.96 and 2 at 3.11 Å)", "Fe": "6 F (4 at 1.92 and 2 at 1.97 Å) [FeF₆ octahedron]", "F1": "2 Fe at 1.97 Å (180° apart) and 4 Tl at 3.11 Å", "F2": "1 Fe at 1.92 Å and 4 Tl at 2.96 Å"}, "shortest_distances_of_other_pairs_Å": {"Tl–Fe": 3.68, "Tl–Tl": 3.94, "Fe–Fe": 3.94}, "lowest_mixture_of_other_formulas": [{"formula": "Tl3FeF6", "space_group": "R-3", "share_of_atoms": 0.625, "formation_energy_eV_per_atom": -2.249, "structure_is_from": "our own calculations"}, {"formula": "TlFeF4", "space_group": "C2/c", "share_of_atoms": 0.375, "formation_energy_eV_per_atom": -2.45, "structure_is_by_analogy": true}], "energy_above_that_mixture_meV_per_atom": 17}, "structure": {"cell": {"a": 6.21, "c": 3.944}, "sites": [["Tl", "2e", 0, 0.5, 0.5], ["Fe", "1a", 0, 0, 0], ["F", "1b", 0, 0, 0.5], ["F", "4j", 0.2184, 0.2184, 0]], "relaxed_in": "r²SCAN+U (U = 2.5 eV on Fe)", "before_relaxation": {"source": "a calculated one from the Alexandria database", "space_group": "P4/mmm", "cell": {"a": 6.341, "c": 4.003}, "sites": [["Tl", "2e", 0, 0.5, 0.5], ["Fe", "1a", 0, 0, 0], ["F", "1b", 0, 0, 0.5], ["F", "4j", 0.2165, 0.2165, 0]]}}, "notes_on_the_results": {"notes": ["Through its 10 F, Tl shares faces with 6 Tl and 4 Fe, and corners with 10 Tl. Through its 6 F, Fe shares faces with 8 Tl, and corners with 2 Fe (Fe–F–Fe 180°).", "Another structure of this formula, one built by analogy with a form of Li₂FeF₅, in space group C2/c, lies 14 meV per atom below the crystal. That structure has a formation energy of −2.321 eV per atom and 17.8 Å³ per atom, and is listed with 16 atoms in its primitive cell. On its own mesh of k-points, that structure's gap is 2.8 eV in r²SCAN+U (a full calculation may find another magnetic order, and a gap that differs by about 1 eV).", "The relaxed crystal is itself among the listed phases, one from Alexandria.", "Occupations of the d shells' natural orbitals, out of 1 for each spin, with U = 2.5 eV on Fe: Fe, majority 1.00 × 3, 0.99 × 2 and minority 0.23, 0.19, 0.09, 0.08 × 2."]}, "run_times": {"relaxation_and_ground_state": ["The learned potential PET-OMat, first guess at the structure, which DFT may not use (8 atoms): 10 s on 4 vCPUs (AMD EPYC).", "Our DFT code, r²SCAN+U single point, 11 runs: from 5 s (8 atoms, 48 k-points, light settings) to 17 s (16 atoms, 32 k-points, spin-polarised, light settings) on 4 vCPUs, summing to 91 s.", "Our DFT code, r²SCAN+U relaxation (8 atoms, 54 k-points, spin-polarised, 6 steps): 18 s on 4 vCPUs (Intel Xeon).", "Our DFT code, r²SCAN+U relaxation, 2 runs (spin-polarised): 7 s (8 atoms, 250 k-points, 2 steps) and 12 s (16 atoms, 5×5×5 k-mesh, 5 steps) on 16 vCPUs (AMD EPYC).", "Our DFT code, r²SCAN+U single point (8 atoms, 72 k-points, spin-polarised): 18 s on 4 vCPUs (Intel Xeon).", "Our DFT code, r²SCAN+U single point with band energies, 2 runs (16 atoms, 5×5×5 k-mesh, spin-polarised): 7 s (bands at 25 k-points) and 9 s (bands at 38 k-points) on 16 vCPUs (AMD EPYC).", "Our DFT code, r²SCAN+U single point with band energies (16 atoms, 3×3×3 k-mesh, bands at 9 k-points, spin-polarised): 25 s on 4 vCPUs (Intel Xeon).", "Our DFT code, r²SCAN+U+SOC single point with band energies (16 atoms, 3×3×3 k-mesh, bands at 9 k-points): 11 s on 16 vCPUs (AMD EPYC).", "Together these used 23 vCPU-minutes."]}}